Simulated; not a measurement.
{"formula": "EuPd2In7", "space_group": "I4/mmm", "property": "magnetic ground state among collinear orders", "method": {"name": "r²SCAN", "program": "dft", "known_error": "On compounds whose moments are Eu's in our tests, it told rightly whether a magnet has a net moment or is an antiferromagnet in 40 of 65, gave a net moment to 25 of the 51 antiferromagnets, and gave moments to all 6 that have no magnetic order. Its competing phases and elements may have used any of our builds. Put on one zero, their energies agreed within 0.13 meV per atom in nine of ten, but about one magnetic run in fifty ended in another state."}, "notes": ["The moments are spins alone, and a site's is that within a sphere whose radius is about 0.4 of its atom's shortest bond.", "r²SCAN puts Eu's filled 4f levels too high, which narrows the gap of a compound of divalent Eu or closes it, and its volume can be 5% too small.", "r²SCAN can choose the wrong magnetic order in a metal."], "caution": "Some of these results are doubtful; see the notes after them.", "values": {"magnetic_order": "antiferromagnetic", "kind_of_order_is_decided_in_this_method": true, "net_moment_μB_per_formula_unit": 0.0, "site_moments_μB": {"Eu": [6.81, -6.81]}, "list_of_orders": [{"order": "the ground state's order (spins opposed in all of the Eu–Eu pairs at 4.64 Å and half at 11.34 Å)", "energy_meV_per_magnetic_atom": -13.5}, {"order": "spins opposed in half of the Eu–Eu pairs at 4.64 Å and half at 11.34 Å", "energy_meV_per_magnetic_atom": -10.1}, {"order": "parallel spins", "energy_meV_per_magnetic_atom": 0}, {"order": "spins opposed in none of the Eu–Eu pairs at 4.64 Å and all at 11.34 Å", "energy_meV_per_magnetic_atom": 5.0}]}, "structure": {"cell": {"a": 4.632, "c": 21.783}, "sites": [["Eu", "2a", 0, 0, 0], ["Pd", "4e", 0, 0, 0.1742], ["In", "2b", 0, 0, 0.5], ["In", "4d", 0, 0.5, 0.25], ["In", "8g", 0, 0.5, 0.1073]], "relaxed_in": "r²SCAN", "starting_structure": "a calculated one, made by putting other elements into a structure from the Materials Project or the Crystallography Open Database and relaxing it with the learned potential PET-OMat"}, "ground_state": {"method": "r²SCAN", "program": "dft", "energy_above_hull_meV_per_atom": 7}, "notes_on_the_results": {"notes": ["By their coarse meshes of k-points, the list's energies can be several meV off.", "Spins are opposed in all of the Eu–Eu pairs at 4.63 Å and in none at 6.55 Å. The spins form alternating (110) layers, 3.3 Å apart.", "This is the lowest state found from four collinear starts. The list's distances and energies, per Eu, are from rougher runs with fewer k-points, on the structure relaxed from parallel spins. With the two compared states relaxed and with the full k-points, this state lies 14.3 meV per Eu below parallel spins."]}}